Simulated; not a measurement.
{"material": "P4₂/mnm MoO₂(100) on P4₂/nmc Nb₄O₅(100)", "family": "joints between two conductors", "design": {"substrate": "Nb4O5", "film": "MoO2 P4_2/mnm", "fit": 1}, "method": "One abrupt interface between two stoichiometric slabs in vacuum, at 0 K, with the film strained to the substrate. Indices are on the axes of each space group's standard setting. Each crystal was relaxed beforehand in r²SCAN+rVV10 in VASP. The learned potential PET-MAD ranked its faces and endings, and with D3 chose the arrangement, and but for magnetic metals and some other magnets set the film's thinning and inner displacements and each slab's far face, which DFT holds as they are. r²SCAN+rVV10 in our DFT code (PAW, 480 eV, dipole correction) relaxed up to 6 Å on each side of the interface, and the same atoms of each slab alone, for up to three pairs of endings. The values are those of the pair with the highest work of separation less the cost of its two cuts, which is the potential's less what the bare slabs gain in DFT.", "check_against_measurements": {"summary": "The works were compared with published values for 30 pairs. The 6 pairs of solid elements, whose values rest on estimated surface energies, were 0.27 J/m² off (root mean square), but the 24 of a metal on a carbide, nitride or boride, mostly measured as liquid drops and then raised by 28% (the median by which the solid metals' calculated surface energies exceed their liquids' measured surface tensions), were 1.3 J/m² too high on average, and their differences hardly beat predicting none (1.15 against 1.26 J/m²). The work functions of 41 faces, nearly all of elements, were 0.31 eV off, and 0.11 eV too low on average. Works between other compounds, and the distance, are unchecked. About a fifth of the library was added after this comparison: most of its magnets, ordered alloys and semimetals, every crystal of over 24 atoms, and those with Pr, Nd or a noble gas.", "properties": {"work of separation": {"bar": "missed, with an error in a change of 1.18 J/m², against a bar of 0.45 and 1.44 for predicting no change", "least_change_taken_as_resolved": "1.45 J/m²"}, "contact potential": {"bar": "missed, with an error in a change of 0.41 eV, against a bar of 0.30 and 0.82 for predicting no change", "least_change_taken_as_resolved": "0.45 eV"}}}, "warnings": ["MoO₂ is taken to have no magnetic order, and so has no spin here, whether or not r²SCAN would give it a moment.", "Nothing tests how far the two crystals would react in time, or whether this interface could be grown. Other faces, endings or oxygen contents can give very different values."], "caution": "Some of these results are doubtful; see the notes after them.", "substrate": {"formula": "Nb4O5", "space_group": "P4_2/nmc", "lattice_lengths_A": [6.645, 6.645, 4.8], "face": "(100)", "cells_in_the_ending": 1, "outer_planes_before_relaxing": "Nb₂O, NbO₂ at 1.4 Å, NbO₂ at 1.9 Å", "on_the_relaxed_bare_face": "each element's outermost atom lies at a depth of 0.0 Å for O and 1.1 Å for Nb", "bare_work_function_eV": 4.24}, "film": {"formula": "MoO2", "space_group": "P4_2/mnm", "lattice_lengths_A": [4.912, 4.912, 2.706], "face": "(100)", "cells_in_the_ending": 1, "outer_planes_before_relaxing": "O, Mo at 1.1 Å, O at 2.1 Å, O at 2.5 Å", "on_the_relaxed_bare_face": "each element's outermost atom lies at a depth of 0.0 Å for O and 1.3 Å for Mo", "note": "The lattice lengths are the unstrained crystal's, and the bare levels the strained film's.", "bare_work_function_eV": 6.24}, "fit": "5 cells of MoO₂(100) on 2 of Nb₄O₅(100), with [010] along [001], in 63.8 Å² and 147 atoms; the film is strained by −1.8% and −2.3% in the plane and +2.3% along its normal", "values": {"work_of_separation_J_per_m2": 3.42, "shortest_distance_across_A": 1.93, "contact_potential_eV": 2.0}, "standard_errors": {}, "definitions": {"work_of_separation_J_per_m2": "The energy to part the interface into two relaxed slabs, with the film still strained.", "shortest_distance_across_A": "The shortest distance between an atom of the substrate and one of the film.", "contact_potential_eV": "The film's work function less the substrate's, on the bare faces that join."}, "search": ["the learned potential PET-MAD, with D3's dispersion, relaxed 48 placings of 3 pairs of endings, and has a work of separation of 3.39 J/m² for this one", "Nb₄O₅ ends, before relaxing and in one cell of its face, in Nb₂O, NbO₂ at 1.4 Å, NbO₂ at 1.9 Å", "MoO₂ ends, before relaxing and in one cell of its face, in O, Mo at 1.1 Å, O at 2.1 Å, O at 2.5 Å"], "other_endings": ["in the same DFT with Nb₄O₅ ending in NbO₂, Nb₂O at 1.4 Å, NbO₂ at 2.8 Å, which ranks 0.76 J/m² behind: contact potential +2.15 eV and work of separation 2.83 J/m², with a bare work function of 4.09 eV for Nb₄O₅ and O–Nb nearest across (its joined cell's furthest atom, of O, moved 0.49 Å)"], "bonding": "shortest distance across 1.93 Å (O–Nb, the film's atom first); contacts within 1.17 times their covalent radii and 0.7 Å of both atoms' shortest: O–Nb 17.2 per nm² at 1.93–2.24 Å, Mo–O 3.1 per nm² at 2.09–2.14 Å, Mo–Nb 1.6 per nm² at 2.49 Å", "structure": {"cell_A": [[4.8, 0.0, 0.0], [0.0, 13.29, 0.0], [0.0, 0.0, 38.4]], "symbols": "Nb O O O O Nb Nb Nb O Nb O O O O Nb Nb Nb O Nb O O O O Nb Nb Nb O Nb O O O O Nb Nb Nb O Nb O O O O Nb Nb Nb O Nb O O O O Nb Nb Nb O Nb O O O O Nb Nb Nb O Nb O O O O Nb Nb Nb O O Mo O O Mo O O Mo O O Mo O O Mo O O Mo O O Mo O O Mo O O Mo O O Mo O O Mo O O Mo O O Mo O O Mo O O Mo O O Mo O O Mo O O Mo O O Mo O O Mo O O Mo O O Mo O O Mo O O Mo O O Mo O", "substrate_atoms": 72, "positions_from_the_learned_potential_A": [[3.83, 3.32, 7.08], [4.72, 1.56, 6.75], [4.73, 5.09, 6.75], [2.4, 1.93, 7.22], [2.4, 4.71, 7.22], [3.42, 0.0, 7.35], [1.03, 5.3, 8.57], [1.03, 1.34, 8.57], [0.03, 3.32, 8.69], [3.41, 0.0, 9.96], [2.41, 1.88, 10.05], [2.41, 4.76, 10.05], [0.01, 1.43, 10.51], [0.01, 5.21, 10.5], [3.79, 3.32, 10.64], [1.42, 4.68, 11.94], [1.42, 1.96, 11.94], [2.4, 0.0, 11.94], [3.82, 3.32, 13.3], [0.0, 1.42, 13.36], [0.0, 5.23, 13.36], [2.4, 1.89, 13.82], [2.4, 4.74, 13.85], [3.38, 13.28, 13.86], [1.0, 5.28, 15.28], [0.98, 1.37, 15.23], [4.7, 3.35, 15.33], [3.43, 13.29, 16.51], [2.47, 1.94, 16.56], [2.46, 4.72, 16.71], [4.78, 1.49, 17.11], [0.08, 5.25, 17.19], [3.87, 3.37, 17.32], [1.52, 4.62, 18.7], [1.54, 1.69, 18.43], [2.53, 13.28, 18.54], [3.83, 9.97, 7.08], [4.72, 8.2, 6.75], [4.73, 11.73, 6.75], [2.4, 8.58, 7.22], [2.4, 11.35, 7.22], [3.42, 6.64, 7.35], [1.03, 11.95, 8.57], [1.03, 7.98, 8.57], [0.03, 9.96, 8.69], [3.41, 6.65, 9.96], [2.41, 8.53, 10.05], [2.41, 11.41, 10.05], [0.01, 8.08, 10.51], [0.01, 11.86, 10.5], [3.79, 9.97, 10.64], [1.42, 11.33, 11.94], [1.42, 8.61, 11.94], [2.4, 6.64, 11.94], [3.82, 9.97, 13.3], [0.0, 8.06, 13.36], [0.0, 11.87, 13.36], [2.4, 8.55, 13.86], [2.39, 11.38, 13.83], [3.38, 6.64, 13.91], [0.98, 11.94, 15.24], [0.97, 8.01, 15.27], [4.69, 9.96, 15.29], [3.42, 6.64, 16.63], [2.38, 8.55, 16.78], [2.38, 11.39, 16.7], [0.02, 8.08, 17.15], [4.8, 11.83, 17.08], [3.75, 9.97, 17.26], [1.37, 11.6, 18.7], [1.5, 8.45, 18.76], [2.33, 6.51, 18.55], [3.18, 6.72, 31.65], [3.39, 5.39, 30.3], [4.58, 6.72, 29.45], [2.1, 5.39, 28.98], [1.02, 6.72, 27.83], [4.71, 5.39, 26.82], [2.32, 6.72, 26.44], [3.4, 5.39, 25.35], [4.57, 6.69, 24.4], [2.18, 5.32, 23.87], [1.01, 6.53, 22.95], [4.6, 5.38, 21.81], [2.2, 6.72, 21.4], [3.46, 5.73, 20.22], [4.8, 7.31, 19.68], [3.18, 9.38, 31.65], [3.39, 8.05, 30.3], [4.58, 9.38, 29.45], [2.1, 8.05, 28.98], [1.02, 9.38, 27.83], [4.71, 8.05, 26.82], [2.32, 9.38, 26.44], [3.4, 8.05, 25.35], [4.6, 9.43, 24.38], [2.11, 8.06, 23.78], [0.98, 9.56, 22.9], [4.72, 8.03, 22.24], [1.88, 9.22, 20.85], [3.48, 8.06, 20.91], [0.13, 9.88, 18.91], [3.18, 12.04, 31.65], [3.39, 10.71, 30.3], [4.58, 12.04, 29.45], [2.1, 10.71, 28.98], [1.02, 12.04, 27.83], [4.71, 10.71, 26.82], [2.32, 12.04, 26.44], [3.4, 10.71, 25.35], [4.54, 12.03, 24.31], [2.21, 10.75, 23.8], [0.92, 11.95, 22.79], [4.51, 10.64, 21.82], [2.11, 11.99, 20.81], [3.31, 10.47, 20.0], [4.52, 12.1, 19.64], [3.18, 1.41, 31.65], [3.39, 0.08, 30.3], [4.58, 1.41, 29.45], [2.1, 0.08, 28.98], [1.02, 1.4, 27.83], [4.71, 0.07, 26.82], [2.32, 1.41, 26.44], [3.4, 0.08, 25.35], [4.54, 1.41, 24.35], [2.09, 0.07, 23.81], [0.97, 1.48, 22.87], [4.57, 0.11, 21.95], [2.2, 1.46, 21.41], [3.44, 0.27, 20.4], [0.07, 1.46, 19.65], [3.18, 4.07, 31.65], [3.39, 2.74, 30.3], [4.58, 4.07, 29.45], [2.1, 2.73, 28.98], [1.02, 4.06, 27.83], [4.71, 2.73, 26.82], [2.32, 4.06, 26.44], [3.4, 2.74, 25.35], [4.54, 4.07, 24.34], [2.13, 2.75, 23.87], [0.91, 4.08, 22.83], [4.58, 2.76, 21.88], [2.08, 4.23, 20.79], [3.35, 2.72, 20.24], [4.5, 4.1, 19.28]], "relaxed_positions_A": [[3.83, 3.32, 7.08], [4.72, 1.56, 6.75], [4.73, 5.09, 6.75], [2.4, 1.93, 7.22], [2.4, 4.71, 7.22], [3.42, 0.0, 7.35], [1.03, 5.3, 8.57], [1.03, 1.34, 8.57], [0.03, 3.32, 8.69], [3.41, 0.0, 9.96], [2.41, 1.88, 10.05], [2.41, 4.76, 10.05], [0.01, 1.43, 10.51], [0.01, 5.21, 10.5], [3.79, 3.32, 10.64], [1.42, 4.68, 11.94], [1.42, 1.96, 11.94], [2.4, 0.0, 11.94], [3.82, 3.32, 13.3], [0.0, 1.42, 13.36], [0.0, 5.23, 13.36], [2.4, 1.9, 13.83], [2.4, 4.74, 13.85], [3.38, 13.29, 13.88], [1.03, 5.3, 15.28], [0.99, 1.36, 15.24], [4.69, 3.34, 15.36], [3.42, 13.29, 16.54], [2.45, 1.96, 16.63], [2.46, 4.7, 16.77], [4.79, 1.47, 17.11], [0.08, 5.26, 17.17], [3.9, 3.37, 17.27], [1.4, 4.67, 18.77], [1.54, 1.77, 18.49], [2.46, 13.28, 18.55], [3.83, 9.97, 7.08], [4.72, 8.2, 6.75], [4.73, 11.73, 6.75], [2.4, 8.58, 7.22], [2.4, 11.35, 7.22], [3.42, 6.64, 7.35], [1.03, 11.95, 8.57], [1.03, 7.98, 8.57], [0.03, 9.96, 8.69], [3.41, 6.65, 9.96], [2.41, 8.53, 10.05], [2.41, 11.41, 10.05], [0.01, 8.08, 10.51], [0.01, 11.86, 10.5], [3.79, 9.97, 10.64], [1.42, 11.33, 11.94], [1.42, 8.61, 11.94], [2.4, 6.64, 11.94], [3.82, 9.97, 13.3], [0.0, 8.06, 13.36], [0.0, 11.87, 13.36], [2.4, 8.55, 13.86], [2.4, 11.38, 13.84], [3.38, 6.64, 13.92], [0.98, 11.96, 15.25], [0.99, 7.96, 15.27], [4.64, 9.98, 15.35], [3.41, 6.63, 16.62], [2.33, 8.57, 16.88], [2.35, 11.36, 16.74], [-0.01, 8.06, 17.13], [4.79, 11.83, 17.09], [3.76, 9.94, 17.16], [1.4, 11.59, 18.74], [1.45, 8.32, 18.86], [2.38, 6.47, 18.55], [3.15, 6.68, 31.66], [3.37, 5.35, 30.31], [4.55, 6.68, 29.46], [2.07, 5.35, 28.98], [0.99, 6.68, 27.83], [4.69, 5.35, 26.82], [2.3, 6.68, 26.45], [3.37, 5.35, 25.35], [4.54, 6.65, 24.42], [2.15, 5.3, 23.89], [0.97, 6.5, 22.94], [4.53, 5.37, 21.81], [2.19, 6.74, 21.44], [3.39, 5.76, 20.25], [4.8, 7.26, 19.7], [3.15, 9.34, 31.66], [3.37, 8.01, 30.31], [4.55, 9.34, 29.46], [2.07, 8.01, 28.98], [0.99, 9.33, 27.83], [4.69, 8.0, 26.82], [2.3, 9.34, 26.45], [3.37, 8.01, 25.35], [4.56, 9.38, 24.38], [2.09, 8.03, 23.83], [0.94, 9.51, 22.89], [4.67, 7.96, 22.23], [1.8, 9.26, 20.8], [3.42, 8.17, 20.88], [0.16, 9.89, 18.76], [3.15, 11.99, 31.66], [3.37, 10.67, 30.31], [4.55, 12.0, 29.46], [2.07, 10.66, 28.98], [0.99, 11.99, 27.83], [4.69, 10.66, 26.82], [2.3, 11.99, 26.45], [3.37, 10.67, 25.35], [4.52, 11.99, 24.32], [2.16, 10.71, 23.83], [0.89, 11.91, 22.81], [4.44, 10.61, 21.87], [2.1, 11.99, 20.82], [3.28, 10.5, 19.95], [4.52, 12.09, 19.65], [3.15, 1.36, 31.66], [3.37, 0.03, 30.31], [4.55, 1.36, 29.46], [2.07, 0.03, 28.98], [0.99, 1.36, 27.83], [4.69, 0.03, 26.82], [2.3, 1.36, 26.45], [3.37, 0.03, 25.35], [4.51, 1.36, 24.37], [2.06, 0.04, 23.85], [0.94, 1.4, 22.88], [4.52, 0.08, 21.95], [2.16, 1.42, 21.4], [3.44, 0.26, 20.43], [0.05, 1.46, 19.67], [3.15, 4.02, 31.66], [3.37, 2.69, 30.31], [4.55, 4.02, 29.46], [2.07, 2.69, 28.98], [0.99, 4.02, 27.83], [4.69, 2.69, 26.82], [2.3, 4.02, 26.45], [3.37, 2.69, 25.35], [4.52, 4.03, 24.34], [2.08, 2.71, 23.87], [0.88, 4.08, 22.83], [4.57, 2.72, 21.93], [2.03, 4.23, 20.83], [3.29, 2.72, 20.22], [4.38, 4.14, 19.25]], "largest_force_eV_per_A": 0.06}, "notes_on_the_results": {"warnings": ["The crystals have begun to react or mix, and the values include that. These atoms have lost at least half of their shortest bonds to their own crystal, and are bonded to the other: 1 O of MoO₂ (from Mo to Nb).", "Alone, the slab of Nb₄O₅ has rearranged, moving an atom of O by 1.3 Å. Its bare levels are that slab's, and the work is measured against it."]}, "run_times": ["structure search with the learned potential PET-MAD and D3 (147 atoms): 506 s on 16 vCPUs (AMD EPYC).", "r²SCAN+rVV10 relaxation of a slab in our DFT code, 5 runs (72 to 147 atoms): 289 to 1,163 s each on 16 vCPUs (Intel Xeon).", "r²SCAN+rVV10 single point of a slab in our DFT code, 2 runs (147 atoms): 220 to 329 s each on 60 vCPUs (Intel Xeon).", "r²SCAN+rVV10 single point of a slab in our DFT code, 3 runs (72 to 75 atoms): 134 to 249 s each on 16 vCPUs (Intel Xeon)."]}